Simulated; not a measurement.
{"formula": "MgSe", "space_group": "Fm-3m", "property": "point defect", "of": {"defect": "Fe on Mg's site"}, "method": {"name": "r²SCAN supercell at one k-point, searched from several starting structures in PBEsol, corrected for its size, and set against HSE06's band edges", "program": "VASP 6.6.1, with our DFT code for the band edges and the permittivity, and pydefect 0.10.1 for the correction", "known_error": "Twenty-nine levels of Ti to Cu, nearly all in tetrahedral semiconductors, were 0.2 eV from measured ones on average, but both in gaps of over 3.5 eV were 0.8 too high; formation energies were 0.5 eV off for Schottky and Frenkel pairs, nearly all in halides, and a like calculation of neutral oxygen vacancies was 0.8 eV off."}, "notes": ["Aligned by the mean electrostatic potential, HSE06's valence-band top lies 0.32 eV below r²SCAN's, and its conduction-band bottom 0.11 eV below r²SCAN's, whose gap is 2.44 eV with the supercell's settings. Unless it is said below, a deep level stays put while those edges move, so its depth changes by that edge's shift.", "The remaining notes are on the crystal's structure and ground state.", "A real form can lie above another if it is made at high pressure or temperature. DFT can also misrank two forms, as r²SCAN puts rutile above anatase, and hcp Co above bcc.", "The gap in r²SCAN is typically 20 to 30% too narrow, by our tests."], "caution": "Some of these results are doubtful; see the notes after them.", "values": {"host_band_gap_eV": 2.66, "stable_charges": [1, 0, -1], "transition_levels": [{"charges": "+1/0", "above_valence_band_eV": 0.87, "below_conduction_band_eV": 1.78}, {"charges": "0/-1", "above_valence_band_eV": 2.62, "below_conduction_band_eV": 0.03}], "formation_energy_with_fermi_level_at_valence_band_top_eV": {"+2": 0.12, "+1": -0.27, "0": 0.6, "-1": 3.23}, "formation_energy_with_fermi_level_in_mid_gap_eV": 0.6, "growth_for_these_energies": {"favours_the_defect": "most", "chemical_potentials_from_elements_at_0_K_eV": {"Fe": 0.0, "Mg": -2.1}, "in_equilibrium_with": ["solid FeSe from the Materials Project"]}, "unpaired_electrons": {"+1": 5, "0": 4, "-1": 3}, "capture_of_a_carrier": {"charge_before": 1, "captures": "electron", "zero_phonon_line_eV": 1.78, "relaxation_energy_eV": 0.38, "mean_phonon_energy_meV": 32, "huang_rhys_factor": 11.8, "classical_barrier_to_nonradiative_capture_eV": 1.27, "emission_peak_if_radiative_eV": 1.4, "emission_width_at_300_K_eV": 0.35}}, "structure": {"cell": {"a": 5.473}, "sites": [["Mg", "4a", 0, 0, 0], ["Se", "4b", 0.5, 0.5, 0.5]], "relaxed_in": "r²SCAN", "starting_structure": "a measured one from the Crystallography Open Database"}, "ground_state": {"method": "r²SCAN", "program": "our DFT code", "energy_above_hull_meV_per_atom": 11, "magnetic_order": "none"}, "notes_on_the_results": {"notes": ["Charges from +4 to −4 were calculated, in a supercell of 54 atoms whose images lie 11.6 Å apart. There, at one mean-value k-point, away from Γ, VASP relaxed 45 defect structures with PBEsol, and then, with r²SCAN, the best at each charge that the defect held. A relaxation stops, often at its first step in the second functional, once it is predicted to gain under 4 meV more in the first or 8 meV in the second, and that gain is counted. One that runs out of steps may have up to 50 meV left. The size correction (after Kumagai and Oba) uses a static permittivity of 17.2.", "At a charge of 0, with four unpaired electrons and 94% of the atoms' spin on one Fe, it has 6 Se at 2.67 to 2.72 Å, where Mg had 6 Se at 2.74 Å. At a charge of −1, with three unpaired electrons and 97% of the atoms' spin on one Fe, it has 6 Se at 2.74 Å, where Mg had 6 Se at 2.74 Å. At a charge of +1, with five unpaired electrons and 85% of the atoms' spin on one Fe, it has 6 Se at 2.66 Å, where Mg had 6 Se at 2.74 Å.", "At a charge of +1 the defect can capture an electron from the conduction-band bottom, which frees 1.78 eV. The atoms then move, by 1.3 amu^½ Å in mass-weighted distance, and give 0.38 eV to phonons, so the emission peaks at 1.40 eV. Of that relaxation, 0.22 eV is the correction for the cell's size, mostly for the ions' polarisation beyond it. The motion and its forces are only those within the cell. By the forces that set off that motion, the phonons' mean energy is 32 meV, and so the Huang–Rhys factor is 12. That makes the band 0.26 eV wide at half its height in the cold, and 0.35 eV at 300 K. The two states' parabolas cross 1.3 eV up, which is the classical barrier to capture without light. Any error in HSE06's gap passes into these energies. Stiff modes rule the phonons' mean energy, so the Huang–Rhys factor is a lower bound. This isn't the light of a transition within Fe's own d or f shells, which wasn't calculated. In our tests in GaN, this method's emission peaks were 0.15 to 0.9 eV too low.", "At a charge of +2 at least one starting structure didn't settle, or rearranged the whole cell, and is left out. Where Fe has a partly filled d or f shell, its levels are less sure, since r²SCAN misplaces such a shell.", "With the Fermi level at the valence-band top, the formation energy is 1.69 eV at a charge of +4, 7.95 eV at −2, 10.59 eV at −3 and 15.20 eV at −4. By these runs those charges are never stable, and in a larger cell the defect may not keep them.", "With the Fermi level less than 0.27 eV above the valence-band top its energy is below zero, so it would form until it had pushed the Fermi level back.", "The level (0/−1) lies so near the conduction-band bottom that the charge −1 may not be stable. An electron that might trap itself beside it wasn't sought. Only the nearest neighbours are listed, so longer bonds may be left out. HSE06 often makes so wide a gap too narrow, by a few tenths of an eV or, in the widest, by over 2 eV, so levels may lie further from one edge or both than is given, and one just inside the true gap may be missed. The edges' error also passes into the formation energies of charged states, and of those with a shallow or localised carrier.", "The remaining notes are on the crystal's structure and ground state.", "The crystal lies 11 meV per atom above another structure of this formula, one from the Materials Project in space group P6_3mc."]}, "run_times": {"this_property": ["Our DFT code, r²SCAN single point (2 atoms, 6×6×6 k-mesh): 4 s on 4 vCPUs (AMD EPYC).", "Our DFT code, HSE06 single point with band energies (2 atoms, 6×6×6 k-mesh, bands at 1 k-point): 6 s on 16 vCPUs (AMD EPYC).", "Our DFT code, r²SCAN single point with band energies (2 atoms, 432 k-points, bands at 4 k-points): 6 s on 4 vCPUs (AMD EPYC).", "Our DFT code, r²SCAN DFPT Γ-point phonons, permittivity and Born charges with their ground state (2 atoms, 6×6×6 k-mesh, further k-points of its own for the field's response): 9 s on 4 vCPUs (Intel Xeon).", "pydefect, finite-size charge corrections, 50 runs: 1 to 4 s each on 4 vCPUs, summing to 1.9 min.", "Its runs, timed or not, include those on the perfect crystal, and any on an element, but not those behind its hull of competing phases."]}}